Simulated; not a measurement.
{"formula": "CdGaSbS", "space_group": "R3m", "property": "point defect", "of": {"defect": "Li on Cd's site"}, "method": {"name": "r²SCAN+rVV10 supercell at one k-point, searched from several starting structures in PBEsol, corrected for its size, and set against HSE06's band edges", "program": "VASP 6.6.1, with our DFT code for the band edges and the permittivity, and pydefect 0.10.1 for the correction", "known_error": "Twenty-four acceptors' levels were 0.26 eV from measured ones on average, and mostly too deep; formation energies were 0.5 eV off for Schottky and Frenkel pairs, nearly all in halides, and a like calculation of neutral oxygen vacancies was 0.8 eV off."}, "notes": ["Charges from +1 to −1 were calculated, in a supercell of 48 atoms whose images lie 11.2 Å apart. There, at one mean-value k-point, away from Γ, VASP relaxed ten defect structures with PBEsol, and then, with r²SCAN+rVV10, the best at each charge that the defect held. A relaxation stops, often at its first step in the second functional, once it is predicted to gain under 4 meV more in the first or 8 meV in the second, and that gain is counted. One that runs out of steps may have up to 50 meV left. The size correction (after Kumagai and Oba) uses a static permittivity of 11.7 to 12.4 by axis.", "Only the nearest neighbours are listed, so longer bonds may be left out.", "The remaining notes are on the crystal's structure and ground state.", "Without spin–orbit coupling, a narrow gap in r²SCAN+rVV10 of a compound of Sb, Te, Hg or Tl can be too wide as well as too narrow.", "With spin–orbit coupling a gap in r²SCAN+rVV10 is usually too narrow, so it needn't be nearer the real one than the gap without."], "caution": "Some of these results are doubtful; see the notes after them.", "structure": {"cell": {"a": 4.239, "c": 20.65}, "sites": [["Cd", "3a", 0, 0, 0], ["Ga", "3a", 0, 0, 0.489], ["Sb", "3a", 0, 0, 0.8655], ["S", "3a", 0, 0, 0.3762]], "relaxed_in": "r²SCAN+rVV10", "starting_structure": "a calculated one, made by putting other elements into a structure from the Materials Project or the Crystallography Open Database and relaxing it with the learned potential PET-OMat"}, "values": {"host_band_gap_eV": 0.91, "stable_charges": [0, -1], "transition_levels": [{"charges": "0/-1", "above_valence_band_eV": 0.03, "below_conduction_band_eV": 0.88, "kind": "shallow acceptor"}], "formation_energy_with_fermi_level_at_valence_band_top_eV": {"0": 0.74, "-1": 0.77}, "formation_energy_with_fermi_level_in_mid_gap_eV": 0.31, "growth_for_these_energies": {"favours_the_defect": "most", "chemical_potentials_from_elements_at_0_K_eV": {"Li": -1.57, "Cd": -0.18}, "in_equilibrium_with": ["the phases into which the crystal would decompose, in its place", "elemental Sb", "solid CdS from the Materials Project", "solid GaSb from the Materials Project", "solid Li₂S from the Materials Project", "solid LiGaS₂ from the Materials Project"]}}, "ground_state": {"method": "r²SCAN+rVV10", "program": "our DFT code", "energy_above_hull_meV_per_atom": 14, "magnetic_order": "none"}, "repeats": [{"of": "the study of a defect", "report": ["With r²SCAN+rVV10, our DFT code recomputed the charge states that are stable or nearly so, on VASP's structures, with its own PAW files and elemental energies. The conditions of growth, the permittivity and HSE06's shift of the band edges weren't recomputed. Our DFT code's orbitals weren't examined, so VASP's runs decide which states count, and which of them move with a band edge. VASP's values are in brackets. Counting from the valence-band top, it has (0/−1) shallow, about 0.029 eV from the valence-band top by a hydrogen-like model (shallow, about 0.029 eV from the valence-band top by a hydrogen-like model). The defect's formation energy in mid-gap is 0.35 eV (0.31 eV). A shallow level comes from our DFT code's own mass, but the search for a deeper state wasn't repeated.", "VASP finds no donor level, and the states that our DFT code repeated give none. A shallow level is a hydrogen-like estimate from our DFT code's own mass, and the search for a deeper state wasn't repeated."], "run_times": {"this_calculation": ["Our DFT code, r²SCAN+rVV10 single point, 2 runs (48 atoms, 1 k-point): 35 s and 39 s (charged cell) on 4 vCPUs (Intel Xeon).", "pydefect, finite-size charge corrections: 2 s on 4 vCPUs (AMD EPYC).", "Our DFT code, r²SCAN+rVV10 single point with band energies, 2 runs (4 atoms, 196 k-points): 9 s (bands at 4 k-points) and 11 s (bands at 26 k-points) on 4 vCPUs (Intel Xeon).", "Together these used 6.4 vCPU-minutes."]}}], "notes_on_the_results": {"notes": ["Aligned by the mean electrostatic potential, HSE06's valence-band top lies 0.17 eV below r²SCAN+rVV10's, and its conduction-band bottom 0.24 eV above r²SCAN+rVV10's, whose gap is 0.50 eV with the supercell's settings. These values leave out spin–orbit coupling, which narrows the ground state's gap by 0.20 eV. Unless it is said below, a deep level stays put while those edges move, so its depth changes by that edge's shift.", "The level (0/−1) is shallow: no deeper state of its hole was found by a search that began in PBEsol, and a hydrogen-like model with a calculated band mass of 0.32 free-electron masses binds it by roughly 0.029 eV.", "At a charge of −1, it has 3 S at 2.50 Å and 1 Sb at 2.84 Å, where Cd had 3 S at 2.60 Å and 1 Sb at 2.78 Å, and lies 0.3 Å off the site.", "These energies put the crystal 14 meV per atom above its competing phases of other formulas, which is within the functional's error, so it is taken as level with them, which narrows the chemical potentials' range or fixes them.", "With the Fermi level at the valence-band top, the formation energy is 3.58 eV at a charge of +1. By these runs that charge is never stable, and in a larger cell the defect may not keep it.", "With the Fermi level less than 0.14 eV below the conduction-band bottom its energy is below zero, so it would form until it had pushed the Fermi level back."]}, "run_times": {"this_property": ["Our DFT code, r²SCAN single point, 2 runs (4 atoms): 6 s (108 k-points) and 8 s (392 k-points) on 4 vCPUs (AMD EPYC).", "Our DFT code, r²SCAN single point with band energies, 4 runs (4 atoms): from 5 s (196 k-points, bands at 4 k-points) to 13 s (242 k-points, bands at 150 k-points) on 4 vCPUs (AMD EPYC), summing to 32 s.", "Our DFT code, HSE06 single point with band energies (4 atoms, 196 k-points, bands at 1 k-point): 36 s on 16 vCPUs (AMD EPYC).", "Our DFT code, r²SCAN DFPT Γ-point phonons, permittivity and Born charges with their ground state (4 atoms, 392 k-points, further k-points of its own for the field's response): 1.7 min on 4 vCPUs (AMD EPYC).", "pydefect, finite-size charge corrections, 9 runs: 1 to 2 s each on 4 vCPUs (AMD EPYC), summing to 16 s.", "Its runs, timed or not, include those on the perfect crystal, and any on an element, but not those behind its hull of competing phases."]}}